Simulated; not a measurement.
{"series": "The Σ5 (740)/(810)[001] asymmetric tilt boundary in fcc crystals", "what_changes": "the crystal", "about": "These values are gathered from the members' own records, and the series may have further members that aren't given here. A pair of members is compared in the methods that have both. The methods disagree on it if two put it in opposite orders, each by more than any stated margin, and it's otherwise too close to tell if one is within that margin. Signs are counted likewise. A percentage is null where the mean size is within the margin. Agreement between methods doesn't show that they're right.", "quantities": [{"quantity": "the boundary's energy, in J/m²", "methods_and_checks": ["DFT at 0 K in the DFT code, on the lowest form that a search with potentials found, but for any that was set aside. r²SCAN relaxed it, and PBEsol and RPBE are single points, scaled to their own bulk volumes. The parted faces keep the boundary's repeat, with no larger reconstruction, and may keep part of the boundary. This sort missed its lab check, of clean boundaries in metals. The median of three of our higher-energy boundaries stood for a polycrystal. The energies were measured hot, and ours are at 0 K. Works of separation are unchecked."], "members": [{"member": "Al", "r²SCAN": 0.666, "PBEsol": 0.57, "RPBE": 0.5}, {"member": "Cu", "r²SCAN": 1.017, "PBEsol": 1.064, "RPBE": 0.823}, {"member": "Rh", "r²SCAN": 1.558, "PBEsol": 1.732, "RPBE": 1.402}], "agreement": {"margin": 0.02, "all methods": {"on_each_member's_sign": {"agree": 3, "disagree": 0}, "on_each_pair's_order": {"agree": 3, "disagree": 0}}, "PBEsol against r²SCAN": {"on_each_member's_sign": {"agree": 3, "disagree": 0}, "on_each_pair's_order": {"agree": 3, "disagree": 0}, "mean_difference": 0.0417, "mean_absolute_difference_as_percent_of_the_mean_size": 9.8, "mean_absolute_difference_in_changes_between_members_as_percent_of_their_mean_size": 30.3}, "RPBE against r²SCAN": {"on_each_member's_sign": {"agree": 3, "disagree": 0}, "on_each_pair's_order": {"agree": 3, "disagree": 0}, "mean_difference": -0.172, "mean_absolute_difference_as_percent_of_the_mean_size": 15.9, "mean_absolute_difference_in_changes_between_members_as_percent_of_their_mean_size": 4.3}}}, {"quantity": "the work of separation, in J/m²", "methods_and_checks": ["DFT at 0 K in the DFT code, on the lowest form that a search with potentials found, but for any that was set aside. r²SCAN relaxed it, and PBEsol and RPBE are single points, scaled to their own bulk volumes. The parted faces keep the boundary's repeat, with no larger reconstruction, and may keep part of the boundary. This sort missed its lab check, of clean boundaries in metals. The median of three of our higher-energy boundaries stood for a polycrystal. The energies were measured hot, and ours are at 0 K. Works of separation are unchecked."], "members": [{"member": "Al", "r²SCAN": 1.62, "PBEsol": 1.78, "RPBE": 1.35}, {"member": "Cu", "r²SCAN": 2.83, "PBEsol": 2.97, "RPBE": 1.97}, {"member": "Rh", "r²SCAN": 3.95, "PBEsol": 4.24, "RPBE": 3.09}], "agreement": {"margin": 0.04, "all methods": {"on_each_member's_sign": {"agree": 3, "disagree": 0}, "on_each_pair's_order": {"agree": 3, "disagree": 0}}, "PBEsol against r²SCAN": {"on_each_member's_sign": {"agree": 3, "disagree": 0}, "on_each_pair's_order": {"agree": 3, "disagree": 0}, "mean_difference": 0.197, "mean_absolute_difference_as_percent_of_the_mean_size": 7.0, "mean_absolute_difference_in_changes_between_members_as_percent_of_their_mean_size": 6.4}, "RPBE against r²SCAN": {"on_each_member's_sign": {"agree": 3, "disagree": 0}, "on_each_pair's_order": {"agree": 3, "disagree": 0}, "mean_difference": -0.663, "mean_absolute_difference_as_percent_of_the_mean_size": 23.7, "mean_absolute_difference_in_changes_between_members_as_percent_of_their_mean_size": 25.3}}}, {"quantity": "the excess volume, in Å³/Å²", "methods_and_checks": ["DFT at 0 K in the DFT code, on the lowest form that a search with potentials found, but for any that was set aside. r²SCAN relaxed it, and PBEsol and RPBE are single points, scaled to their own bulk volumes. The parted faces keep the boundary's repeat, with no larger reconstruction, and may keep part of the boundary. This sort missed its lab check, of clean boundaries in metals. The median of three of our higher-energy boundaries stood for a polycrystal. The energies were measured hot, and ours are at 0 K. Works of separation are unchecked."], "members": [{"member": "Al", "r²SCAN": 0.44}, {"member": "Cu", "r²SCAN": 0.32}, {"member": "Rh", "r²SCAN": 0.35}]}]}